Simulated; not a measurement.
{"molecule": "La(NEtMe)2(OH)", "what": "How bis(ethylmethylamido)(hydroxo)lanthanum ionises, takes up an electron and breaks into ions, in the gas", "formula": "C6H17LaN2O", "ligands": {"NEtMe": "ethylmethylamido", "OH": "hydroxo"}, "about": "Each species is calculated as one molecule in vacuum, in its lowest form found. Molecules are chosen to fill series, and some have never been made.", "note": "La(NEtMe)2(OH) has 1 further La–C contact at a bonding distance (3.23 Å).", "series": ["The ions of M(NEtMe)2(OH), in the gas", "The ions of La(OH)X2, in the gas", "The ions of La(NEtMe)2X, in the gas", "Ions by the loss of NEtMe from M(NEtMe)2(OH), in the gas", "Ions by the loss of X from La(OH)X2, in the gas", "Ions by the loss of NEtMe from La(NEtMe)2X, in the gas", "Ions by the loss of OH from M(NEtMe)2(OH), in the gas", "Ions by the loss of OH from La(OH)X2, in the gas", "Ions by the loss of X from La(NEtMe)2X, in the gas"], "method": {"program": "PySCF 2.15.1, with density fitting. Our own code converges most of its orbitals, by direct minimisation, moves the atoms, and does some of its sums in a faster order.", "structures": "Relaxed in ωB97X-D3(BJ) and def2-TZVP (def2-SVP on C and H past 12 atoms), with core potentials beyond Kr, and with diffuse s and p functions for an anion. Differences of its forces gave the harmonic vibrations. Hirshfeld's charges and spins rest on spherical, spin-restricted Hartree–Fock atoms in their ground configurations, with fractional fillings.", "search": "A neutral's shapes, conformers and spins were searched with the learned potential OrbMol-v2, and then with DFT. Each ion was relaxed in its likely spins, first in def2-SVP, from the neutral's structure, from forms that the potential proposed and, with up to 8 atoms, from stretched and bent ones. It's the lowest form that any start reached, even if its bonds changed. Other isomers weren't searched for, and may lie lower. For La(NEtMe)(OH) and La(NEtMe)2⁺, a low form with other bonds that the search had passed over was then tried in ωB97M-V. Whatever its spin, such a further form is given only if, with the shared terms, it's over 0.05 eV below the first in ωB97M-V, and below it in another functional too.", "energies": "Differences of single points on those structures, with all electrons and scalar relativity (X2C), in x2c-TZVPPall with diffuse s, p and d functions (on H, x2c-TZVPall with a diffuse s). Each electronic state is the lowest found in ωB97X-D3(BJ), and the other methods start from it. Open shells are unrestricted, and so is a singlet where that was found to lower it. The main method is ωB97M-V, whose VV10 term is added after convergence, and B2GP-PLYP is a double hybrid. Each species has the spin that is lowest in ωB97M-V, unless all three other functionals put another lower. PBE0, and r²SCAN more so, tend to spread a hole or an extra electron too widely, which makes such ions too stable. An anion counts only if it holds its electron, in ωB97M-V and at its own structure, since the energy of one that doesn't depends on the basis.", "shared_terms": "Every method's value includes the same spin–orbit shift, from two-component X2C with Boettger's screening, in a split-valence basis, with 30% exact and 70% non-collinear Slater exchange, whose spin part is scaled where a transition metal's spin would otherwise change. In tests that scaling itself lowered a state by up to 0.14 eV (2% of an ionisation energy), and which states had it isn't recorded. The shift can also miss much of a degenerate level's lowering, which matters most in small radicals of heavy metals. Adiabatic values and thresholds are for 0 K, with the same unscaled zero-point energies. Vertical ones have none. An affinity is positive where the anion lies below the neutral.", "neutrals_whose_search_was_refined_in_PBE0-D3(BJ)_in_dft": ["La(NEtMe)2(OH)", "NEtMe", "La(NEtMe)2", "OH"]}, "checks_against_measurements": ["On 24 measured vertical ionisation energies of transition metals' compounds (d⁰ and d¹⁰ halides and oxides, metallocenes and two carbonyls), ωB97M-V is off by a mean of 0.22 eV (2.3%), which passes the limit of 5% that was set beforehand, as do its trends. It had no case like this one, so this counts as unchecked.", "On 23 measured adiabatic ionisation energies of transition metals' compounds (small oxides, carbonyls, Cp compounds and three monofluorides), ωB97M-V is off by a mean of 0.22 eV (2.9%), which passes the limit of 5% that was set beforehand, as do its trends. It had no case like this one, so this counts as unchecked.", "On 36 measured adiabatic electron affinities of transition metals' compounds (mostly oxides and carbonyls, with only two halides), ωB97M-V is off by a mean of 0.20 eV (9.8%), which passes the limit of 12% that was set beforehand, as do its trends. It had no case like this one, so this counts as unchecked.", "On 14 measured vertical detachment energies (two thirds of them of metal halides' closed-shell anions), ωB97M-V is off by a mean of 0.13 eV (2.7%), but that is too few to judge. It gave no value for 1 more. Its mean signed error is -2.0%, and its largest is 0.22 eV. Its differences between related molecules are 17% off, and 5 of the 5 that are clearly not zero have the right sign. The other methods' mean errors are PBE0-D3(BJ) 11.1% on 14, r²SCAN-D4 15.0% on 14, B2GP-PLYP-D3(BJ) 5.4% on 14, CCSD(T) 1.2% on 14.", "On 16 measured thresholds of dissociative ionisation (of halomethanes, three hydrides and three carbonyls), ωB97M-V is off by a mean of 0.25 eV (2.1%), which passes the limit of 3% that was set beforehand, as do its trends. It had no case like this one, so this counts as unchecked.", "Vertical affinities and the other thresholds have no check of their own."], "check_of_the_search": "120 of these molecules, of up to 25 atoms, were drawn at random and calculated again from other starts, with twice the search. Of 63 main-group ones, 59 kept their ionisation energies and adiabatic affinity within 0.05 eV (about 0.5% of an ionisation energy), and in 1 a value changed by over 0.2 eV or only one search found the ion. Of 57 with a transition metal, 54 kept their ionisation energies and adiabatic affinity within 0.05 eV (about 0.5% of an ionisation energy), and in none a value changed by over 0.2 eV or only one search found the ion.", "check_in_a_second_code": "Psi4 1.11 repeated ωB97M-V's single points for 56 small molecules drawn at random, from its own first guess and with no search for the electronic state. Of 99 adiabatic ionisation energies and affinities, 88 agree within 0.02 eV (about 0.2% of an ionisation energy, or 1% of an affinity), and 9 differ by over 0.1 eV. In 8 of those Psi4's total energies are the higher, as they would be if it stopped in a higher state. The median difference is 0.3 meV. ", "ionisation": {"vertical_ionisation_energy": {"eV": {"ωB97M-V": 7.11, "PBE0-D3(BJ)": 6.76, "r²SCAN-D4": 6.51, "B2GP-PLYP-D3(BJ)": 7.11}, "agreement": "They agree on its sign, and span 0.60 eV (8% of ωB97M-V's).", "of_which_eV": {"spin–orbit": 0.0}}, "adiabatic_ionisation_energy": {"eV": {"ωB97M-V": 6.4, "PBE0-D3(BJ)": 6.29, "r²SCAN-D4": 6.22, "B2GP-PLYP-D3(BJ)": 6.4}, "agreement": "They agree on its sign, and span 0.18 eV (3% of ωB97M-V's).", "of_which_eV": {"zero-point": 0.01, "spin–orbit": -0.01}}, "the_ion's_relaxation_from_the_neutral's_structure_in_ωB97M-V_eV": -0.71, "the_orbital_that_is_emptied_in_ωB97M-V": {"percent_on": {"N 2p": 71, "H 1s": 18, "La 5d": 6}, "rms_radius_Å": 1.6, "without_that_electron_it_is_a": "doublet"}}, "attachment": {"vertical_electron_affinity": {"eV": {"ωB97M-V": 0.12, "PBE0-D3(BJ)": 0.31, "r²SCAN-D4": 0.33, "B2GP-PLYP-D3(BJ)": 0.23}, "agreement": "They agree on its sign, and span 0.21 eV (175% of ωB97M-V's).", "of_which_eV": {"spin–orbit": 0.0}}, "adiabatic_electron_affinity": {"eV": {"ωB97M-V": 0.26, "PBE0-D3(BJ)": 0.42, "r²SCAN-D4": 0.44, "B2GP-PLYP-D3(BJ)": 0.37}, "agreement": "They agree on its sign, and span 0.18 eV (69% of ωB97M-V's).", "of_which_eV": {"zero-point": 0.07, "spin–orbit": 0.01}}, "anion's_vertical_detachment_energy": {"eV": {"ωB97M-V": 0.44, "PBE0-D3(BJ)": 0.6, "r²SCAN-D4": 0.58, "B2GP-PLYP-D3(BJ)": 0.54}, "agreement": "They agree on its sign, and span 0.16 eV (36% of ωB97M-V's).", "of_which_eV": {"spin–orbit": 0.0}}, "the_ion's_relaxation_from_the_neutral's_structure_in_ωB97M-V_eV": -0.06, "the_extra_electron's_orbital_in_the_relaxed_anion_in_ωB97M-V": {"percent_on": {"La 6s": 44, "La 5d": 20, "beyond the free atoms' filled and partly filled shells": 32}, "rms_radius_Å": 3.3, "without_that_electron_it_is_a": "singlet"}}, "breaking": {"a_threshold_is": "The least energy that an electron has to bring, for two parts at rest in their lowest forms. An ion can appear later than that, since no barrier or rate of breaking is calculated, and attachment happens only at the molecule's resonances, which aren't calculated either. A negative threshold means that the step gives out energy. To break a bond into neutrals or an ion pair, an electron usually has to excite the molecule first, which can take several eV more than the energy given. Only the breaks that are listed were calculated, and another, such as one within a ligand or the loss of H2 or HX, may need less.", "breaks": [{"parts": [{"species": "La(NEtMe)(OH)", "name": "(ethylmethylamido)(hydroxo)lanthanum", "spins": {"La(NEtMe)(OH)": "doublet", "La(NEtMe)(OH)⁺": "singlet", "La(NEtMe)(OH)⁻": "singlet"}, "in_ωB97M-V_eV": {"adiabatic ionisation energy": 4.56, "adiabatic electron affinity": 0.62}, "notes": ["La(NEtMe)(OH) has 1 further La–C contact at a bonding distance (3.11 Å)."]}, {"species": "NEtMe", "name": "ethylmethylaminyl radical", "spins": {"NEtMe": "doublet", "NEtMe⁺": "singlet", "NEtMe⁻": "singlet"}, "in_ωB97M-V_eV": {"adiabatic ionisation energy, to NEtMe⁺ (rearranged)": 5.19, "adiabatic electron affinity": 0.57}, "notes": ["NEtMe⁺ has 1 stretched or broken C–H bond (1.97 Å) and 1 new N–H contact at a bonding distance (1.02 Å).", "In the search's def2-SVP, the lowest form with the neutral's bonds is a triplet 3.6 eV higher, which may not be a minimum."]}], "thresholds": [{"bond dissociation energy at 0 K": "La(NEtMe)2(OH) → La(NEtMe)(OH) + NEtMe", "eV": {"ωB97M-V": 3.44, "PBE0-D3(BJ)": 3.22, "r²SCAN-D4": 3.11, "B2GP-PLYP-D3(BJ)": 3.43}, "agreement": "They agree on its sign, and span 0.33 eV (10% of ωB97M-V's).", "of_which_eV": {"zero-point": -0.07, "spin–orbit": 0.0}}, {"dissociative ionisation": "e⁻ + La(NEtMe)2(OH) → La(NEtMe)(OH)⁺ + NEtMe + 2 e⁻", "eV": {"ωB97M-V": 8.0, "PBE0-D3(BJ)": 7.88, "r²SCAN-D4": 7.78, "B2GP-PLYP-D3(BJ)": 8.08}, "agreement": "They agree on its sign, and span 0.30 eV (4% of ωB97M-V's).", "of_which_eV": {"zero-point": -0.04, "spin–orbit": 0.0}, "dissociation_energy_of_La(NEtMe)2(OH)⁺_into_these_in_ωB97M-V_eV": 1.6}, {"dissociative ionisation": "e⁻ + La(NEtMe)2(OH) → La(NEtMe)(OH) + NEtMe⁺ (rearranged) + 2 e⁻", "eV": {"ωB97M-V": 8.63, "PBE0-D3(BJ)": 8.5, "r²SCAN-D4": 8.47, "B2GP-PLYP-D3(BJ)": 8.6}, "agreement": "They agree on its sign, and span 0.16 eV (2% of ωB97M-V's).", "of_which_eV": {"zero-point": 0.06, "spin–orbit": 0.0}, "dissociation_energy_of_La(NEtMe)2(OH)⁺_into_these_in_ωB97M-V_eV": 2.23}, {"dissociative attachment": "e⁻ + La(NEtMe)2(OH) → La(NEtMe)(OH)⁻ + NEtMe", "eV": {"ωB97M-V": 2.82, "PBE0-D3(BJ)": 2.69, "r²SCAN-D4": 2.68, "B2GP-PLYP-D3(BJ)": 2.84}, "agreement": "They agree on its sign, and span 0.16 eV (6% of ωB97M-V's).", "of_which_eV": {"zero-point": -0.12, "spin–orbit": 0.0}, "dissociation_energy_of_La(NEtMe)2(OH)⁻_into_these_in_ωB97M-V_eV": 3.08}, {"dissociative attachment": "e⁻ + La(NEtMe)2(OH) → La(NEtMe)(OH) + NEtMe⁻", "eV": {"ωB97M-V": 2.87, "PBE0-D3(BJ)": 2.73, "r²SCAN-D4": 2.6, "B2GP-PLYP-D3(BJ)": 2.86}, "agreement": "They agree on its sign, and span 0.27 eV (9% of ωB97M-V's).", "of_which_eV": {"zero-point": -0.15, "spin–orbit": 0.0}, "dissociation_energy_of_La(NEtMe)2(OH)⁻_into_these_in_ωB97M-V_eV": 3.13}, {"ion pair": "e⁻ + La(NEtMe)2(OH) → La(NEtMe)(OH)⁺ + NEtMe⁻ + e⁻", "eV": {"ωB97M-V": 7.44, "PBE0-D3(BJ)": 7.39, "r²SCAN-D4": 7.28, "B2GP-PLYP-D3(BJ)": 7.51}, "agreement": "They agree on its sign, and span 0.23 eV (3% of ωB97M-V's).", "of_which_eV": {"zero-point": -0.12, "spin–orbit": 0.0}}]}, {"parts": [{"species": "La(NEtMe)2", "name": "bis(ethylmethylamido)lanthanum", "spins": {"La(NEtMe)2": "doublet", "La(NEtMe)2⁺": "singlet", "La(NEtMe)2⁻": "singlet"}, "in_ωB97M-V_eV": {"adiabatic ionisation energy, to La(NEtMe)2⁺ (rearranged)": 4.35, "adiabatic electron affinity": 0.61}, "notes": ["La(NEtMe)2⁺ has 2 new La–C contacts at a bonding distance (3.08 Å).", "In ωB97M-V a singlet form of La(NEtMe)2⁺ with the neutral's bonds lies 0.12 eV higher at 0 K, and gives an ionisation energy of 4.48 eV."]}, {"species": "OH", "name": "hydroxyl radical", "spins": {"OH": "doublet", "OH⁺": "triplet", "OH⁻": "singlet"}, "in_ωB97M-V_eV": {"adiabatic ionisation energy": 12.98, "adiabatic electron affinity": 1.7}}], "thresholds": [{"bond dissociation energy at 0 K": "La(NEtMe)2(OH) → La(NEtMe)2 + OH", "eV": {"ωB97M-V": 5.34, "PBE0-D3(BJ)": 5.06, "r²SCAN-D4": 5.09, "B2GP-PLYP-D3(BJ)": 5.23}, "agreement": "They agree on its sign, and span 0.28 eV (5% of ωB97M-V's).", "of_which_eV": {"zero-point": -0.09, "spin–orbit": 0.01}}, {"dissociative ionisation": "e⁻ + La(NEtMe)2(OH) → La(NEtMe)2⁺ (rearranged) + OH + 2 e⁻", "eV": {"ωB97M-V": 9.7, "PBE0-D3(BJ)": 9.5, "r²SCAN-D4": 9.54, "B2GP-PLYP-D3(BJ)": 9.63}, "agreement": "They agree on its sign, and span 0.20 eV (2% of ωB97M-V's).", "of_which_eV": {"zero-point": -0.05, "spin–orbit": -0.02}, "dissociation_energy_of_La(NEtMe)2(OH)⁺_into_these_in_ωB97M-V_eV": 3.3}, {"dissociative ionisation": "e⁻ + La(NEtMe)2(OH) → La(NEtMe)2 + OH⁺ + 2 e⁻", "eV": {"ωB97M-V": 18.32, "PBE0-D3(BJ)": 18.02, "r²SCAN-D4": 18.09, "B2GP-PLYP-D3(BJ)": 18.16}, "agreement": "They agree on its sign, and span 0.30 eV (2% of ωB97M-V's).", "of_which_eV": {"zero-point": -0.13, "spin–orbit": 0.01}, "dissociation_energy_of_La(NEtMe)2(OH)⁺_into_these_in_ωB97M-V_eV": 11.92}, {"dissociative attachment": "e⁻ + La(NEtMe)2(OH) → La(NEtMe)2⁻ + OH", "eV": {"ωB97M-V": 4.73, "PBE0-D3(BJ)": 4.54, "r²SCAN-D4": 4.63, "B2GP-PLYP-D3(BJ)": 4.67}, "agreement": "They agree on its sign, and span 0.19 eV (4% of ωB97M-V's).", "of_which_eV": {"zero-point": -0.14, "spin–orbit": -0.02}, "dissociation_energy_of_La(NEtMe)2(OH)⁻_into_these_in_ωB97M-V_eV": 4.99}, {"dissociative attachment": "e⁻ + La(NEtMe)2(OH) → La(NEtMe)2 + OH⁻", "eV": {"ωB97M-V": 3.64, "PBE0-D3(BJ)": 3.48, "r²SCAN-D4": 3.48, "B2GP-PLYP-D3(BJ)": 3.49}, "agreement": "They agree on its sign, and span 0.16 eV (4% of ωB97M-V's).", "of_which_eV": {"zero-point": -0.09, "spin–orbit": 0.01}, "dissociation_energy_of_La(NEtMe)2(OH)⁻_into_these_in_ωB97M-V_eV": 3.9}, {"ion pair": "e⁻ + La(NEtMe)2(OH) → La(NEtMe)2⁺ (rearranged) + OH⁻ + e⁻", "eV": {"ωB97M-V": 7.99, "PBE0-D3(BJ)": 7.92, "r²SCAN-D4": 7.93, "B2GP-PLYP-D3(BJ)": 7.89}, "agreement": "They agree on its sign, and span 0.10 eV (1% of ωB97M-V's).", "of_which_eV": {"zero-point": -0.05, "spin–orbit": -0.02}}]}], "notes": ["In ωB97M-V the lowest dissociative ionisation here is e⁻ + La(NEtMe)2(OH) → La(NEtMe)(OH)⁺ + NEtMe + 2 e⁻, at 8.00 eV. It's the lowest in the other methods too.", "In ωB97M-V the lowest dissociative attachment here is e⁻ + La(NEtMe)2(OH) → La(NEtMe)(OH)⁻ + NEtMe, at 2.82 eV. Another is lower in r²SCAN-D4."]}, "structures": [{"species": "La(NEtMe)2(OH)", "spin": "singlet", "in_ωB97X-D3(BJ)": {"parts": [{"part": "La", "count": 1, "Hirshfeld_charge_e": 0.86}, {"part": "NEtMe", "count": 1, "distances_Å": {"La–N": 2.301}, "Hirshfeld_charge_e": -0.25}, {"part": "NEtMe", "count": 1, "distances_Å": {"La–N": 2.324}, "Hirshfeld_charge_e": -0.25}, {"part": "OH", "count": 1, "distances_Å": {"La–O": 2.2}, "Hirshfeld_charge_e": -0.36}], "angles_degrees": {"N–La–N": [113], "N–La–O": [119, 120]}, "zero_point_energy_eV": 6.292, "atoms_Å": "La 0.000 0.000 0.000; C 0.910 -3.501 0.064; C -0.597 -3.413 0.280; N -1.036 -2.038 0.259; C -2.457 -1.891 0.476; H 1.454 -2.957 0.855; H 1.198 -3.057 -0.904; H 1.262 -4.544 0.073; H -0.857 -3.900 1.245; H -1.115 -4.011 -0.502; H -3.069 -2.419 -0.286; H -2.793 -2.257 1.469; H -2.751 -0.821 0.424; C 0.497 3.191 0.048; C -0.538 3.041 1.162; N -0.997 1.674 1.267; C -2.020 1.528 2.279; H 0.069 2.907 -0.933; H 0.841 4.232 -0.051; H 1.393 2.571 0.229; H -0.090 3.399 2.115; H -1.386 3.731 0.955; H -2.339 0.474 2.366; H -1.670 1.840 3.286; H -2.929 2.129 2.060; O 2.167 0.039 -0.379; H 3.111 0.160 -0.472"}}, {"species": "La(NEtMe)2(OH)⁺", "spin": "doublet", "⟨S²⟩_in_ωB97M-V": 0.75, "starts_relaxed": {"by the learned potential": 38, "by DFT": 3}, "in_ωB97X-D3(BJ)": {"parts": [{"part": "La", "count": 1, "Hirshfeld_charge_e": 0.94, "Hirshfeld_spin": 0.03}, {"part": "NEtMe", "count": 1, "distances_Å": {"La–N": 2.594}, "Hirshfeld_charge_e": 0.4, "Hirshfeld_spin": 0.96}, {"part": "NEtMe", "count": 1, "distances_Å": {"La–N": 2.228}, "Hirshfeld_charge_e": -0.06, "Hirshfeld_spin": 0.0}, {"part": "OH", "count": 1, "distances_Å": {"La–O": 2.13}, "Hirshfeld_charge_e": -0.29, "Hirshfeld_spin": 0.01}], "angles_degrees": {"N–La–N": [94], "N–La–O": [99, 108]}, "zero_point_energy_eV": 6.302, "atoms_Å": "La 0.000 0.000 0.000; C 0.073 -2.507 -2.161; C -1.383 -2.130 -2.406; N -1.744 -0.940 -1.674; C -3.111 -0.516 -1.804; H 0.250 -2.745 -1.097; H 0.753 -1.699 -2.490; H 0.355 -3.399 -2.737; H -2.063 -2.951 -2.104; H -1.583 -1.961 -3.482; H -3.427 -0.495 -2.863; H -3.765 -1.246 -1.289; H -3.254 0.468 -1.339; C -0.555 2.671 -1.353; C -1.464 2.782 -0.125; N -1.340 1.620 0.738; C -2.167 1.703 1.930; H -0.824 1.814 -2.003; H -0.634 3.562 -1.992; H 0.516 2.603 -1.073; H -1.203 3.709 0.422; H -2.509 2.916 -0.470; H -2.036 0.800 2.547; H -1.902 2.578 2.553; H -3.242 1.789 1.680; O -0.020 -1.572 1.437; H -0.044 -2.225 2.140"}}, {"species": "La(NEtMe)2(OH)⁻", "spin": "doublet", "⟨S²⟩_in_ωB97M-V": 0.75, "starts_relaxed": {"by the learned potential": 38, "by DFT": 3}, "in_ωB97X-D3(BJ)": {"parts": [{"part": "La", "count": 1, "Hirshfeld_charge_e": 0.22, "Hirshfeld_spin": 0.89}, {"part": "NEtMe", "count": 1, "distances_Å": {"La–N": 2.367}, "Hirshfeld_charge_e": -0.42, "Hirshfeld_spin": 0.06}, {"part": "NEtMe", "count": 1, "distances_Å": {"La–N": 2.356}, "Hirshfeld_charge_e": -0.42, "Hirshfeld_spin": 0.04}, {"part": "OH", "count": 1, "distances_Å": {"La–O": 2.219}, "Hirshfeld_charge_e": -0.38, "Hirshfeld_spin": 0.01}], "angles_degrees": {"N–La–N": [105], "N–La–O": [103, 111]}, "zero_point_energy_eV": 6.227, "atoms_Å": "La 0.000 0.000 0.000; C 3.190 -0.021 1.139; C 2.391 -0.367 2.396; N 0.992 -0.481 2.095; C 0.193 -0.730 3.262; H 3.054 -0.795 0.365; H 4.269 0.065 1.352; H 2.850 0.940 0.714; H 2.801 -1.308 2.840; H 2.579 0.421 3.167; H 0.294 0.065 4.041; H -0.882 -0.778 2.998; H 0.435 -1.695 3.768; C 0.060 2.946 1.803; C 0.697 3.315 0.465; N 0.618 2.225 -0.469; C 1.199 2.565 -1.742; H 0.561 2.068 2.246; H 0.118 3.777 2.527; H -1.008 2.696 1.667; H 1.757 3.623 0.647; H 0.196 4.230 0.066; H 0.683 3.416 -2.244; H 2.274 2.856 -1.663; H 1.153 1.703 -2.432; O 0.987 -1.147 -1.623; H 1.386 -1.699 -2.293"}}], "run_times": ["ωB97X-D3(BJ) relaxations of a neutral species, with its vibrations, and its single points in four functionals and with spin–orbit coupling, and its ions at that structure, its Hartree–Fock orbitals and its dipole in small fields, in PySCF, 2 runs (25 to 27 atoms): 1,443 to 2,205 s each on 16 vCPUs (AMD EPYC).", "search over the ions' shapes, conformers and spins, with the learned potential OrbMol-v2, 4 runs (12 to 27 atoms): 86 to 193 s each on 4 vCPUs (AMD EPYC).", "ωB97X-D3(BJ) relaxations of a cation, with its vibrations, and its single points in four functionals and with spin–orbit coupling, in PySCF, 2 runs (25 to 27 atoms): 1,308 to 1,643 s each on 16 vCPUs (AMD EPYC).", "ωB97X-D3(BJ) relaxations of an anion, with its vibrations, and its single points in four functionals and with spin–orbit coupling, in PySCF, 2 runs (25 to 27 atoms): 1,967 to 2,859 s each on 16 vCPUs (AMD EPYC).", "search over shapes, conformers and spins, with the learned potential OrbMol-v2 (15 atoms): 48 s on 4 vCPUs (AMD EPYC).", "ωB97X-D3(BJ) relaxations of a neutral species, with its vibrations, and its single points in four functionals and with spin–orbit coupling, and its ions at that structure, its Hartree–Fock orbitals and its dipole in small fields, in PySCF (15 atoms): 1,375 s on 8 vCPUs (Intel Xeon).", "ωB97X-D3(BJ) relaxations of a cation, with its vibrations, and its single points in four functionals and with spin–orbit coupling, in PySCF, 2 runs (15 to 25 atoms): 457 to 1,229 s each on 8 vCPUs (AMD EPYC, Intel Xeon).", "ωB97X-D3(BJ) relaxations of an anion, with its vibrations, and its single points in four functionals and with spin–orbit coupling, in PySCF (15 atoms): 1,357 s on 8 vCPUs (AMD EPYC).", "ωB97X-D3(BJ) relaxations of a neutral species, with its vibrations, and its single points in four functionals and with spin–orbit coupling, and its ions at that structure, its Hartree–Fock orbitals and its dipole in small fields, in PySCF, 3 runs (2 to 15 atoms): 21 to 1,027 s each on 4 vCPUs (AMD EPYC).", "ωB97X-D3(BJ) relaxations of a cation, with its vibrations, and its single points in four functionals and with spin–orbit coupling, in PySCF, 2 runs (2 to 12 atoms): 16 to 528 s each on 4 vCPUs (AMD EPYC).", "ωB97X-D3(BJ) relaxations of an anion, with its vibrations, and its single points in four functionals and with spin–orbit coupling, in PySCF, 2 runs (2 to 12 atoms): 16 to 595 s each on 4 vCPUs (AMD EPYC)."]}